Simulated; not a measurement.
{"formula": "CdCr2S4", "space_group": "Fd-3m", "property": "the electronic and static permittivities, Born charges and optical vibrations at Γ", "method": {"name": "the dielectric response, starting from the crystal as relaxed in PBE+D3", "program": "our DFT code", "run_in": "PBE+D3", "as_run": ["Our DFT code calculated the response to a field and the vibrations at Γ by perturbation theory in PBE+D3, for the relaxed crystal, in its magnetic order."], "by_quantity": ["birefringence: PBE+D3, of the electrons alone, at long wavelengths; in size", "refractive index: PBE+D3, of the electrons alone, at long wavelengths"], "in_general": "Perturbation theory gives the electronic permittivity and, except in most magnets, the Born charges. Where it can't take the ground state's functional, another stands in. Harmonic vibrations give the ions' part. Against measurements, r²SCAN's electronic permittivity was typically 5% off (HSE06's 2%), at worst 31% high or 66% low, and the top frequency 3%. Across 120 crystals, r²SCAN's static permittivity was typically 4% off below 20, and 21% above. Our DFT code gives the electrons' response and force constants. A repeat uses VASP. Our own scripts take slopes where runs give only forces or Berry phases, impose symmetry and sum rules, find the modes, and apply Gonze and Lee's formulas.", "caveats": ["In our tests r²SCAN's ε∞ was 7% above measurement in GaAs, but 29% in Cu₂O, whose band edge has d states."]}, "notes": ["Our DFT code calculated the response to a field and the vibrations at Γ by perturbation theory in PBE+D3, for the relaxed crystal, in its magnetic order."], "caution": "Some of these results are doubtful; see the notes after them.", "structure": {"origin_choice": 2, "cell": {"a": 10.175}, "sites": [["Cd", "8a", 0.125, 0.125, 0.125], ["Cr", "16d", 0.5, 0.5, 0.5], ["S", "32e", 0.2656, 0.2656, 0.2656]], "relaxed_in": "PBE+D3", "starting_structure": "a measured one from the Crystallography Open Database"}, "values": {"electronic_permittivity": 10.27, "static_permittivity": 13.2, "refractive_index": 3.204, "birefringence": 0, "lowest_optical_vibration_at_Γ_in_cm⁻¹": 97, "highest_vibration_at_Γ_without_the_longitudinal_shift_in_cm⁻¹": 388, "highest_vibration_at_Γ_with_the_longitudinal_shift_in_cm⁻¹": 388}, "notes_on_the_results": {"notes": ["Electronic permittivity ε∞, with the ions held: 10.27. Well below the gap and above the vibrations, the mean gives a refractive index of 3.204. In PBE+D3, whose gaps are usually too narrow, the least direct gap is only 0.76 eV, so the index and the figures that follow from it may be too large. In our tests r²SCAN's ε∞ was 7% above measurement in GaAs, but 29% in Cu₂O, whose band edge has d states.", "Born charges in e, as means over directions: Cd +2.23, Cr +2.24 (principal values +1.42, +1.42 and +3.87), S −1.68.", "Static permittivity, with the ions free and the cell held: 13.2. Of the 2.90 that the ions add to the mean, 1.85 comes from the vibration at 318 cm⁻¹ (kinetic energy 53% Cr and 47% S), 0.62 from that at 100 cm⁻¹ (52% Cd, 25% S and 23% Cr) and 0.27 from that at 365 cm⁻¹ (68% S and 30% Cr). The polar vibrations' mean frequency, weighted by what each adds and taken over inverse squares, is 186 cm⁻¹.", "Optical vibrations at Γ, without the longitudinal shift, in cm⁻¹: 97 (×3), 100* (×3), 122 (×3), 200 (×2), 233 (×3), 246* (×3), 252 (×2), 276 (×3), 297 (×3), 301 (×2), 305, 318* (×3), 346 (×3), 365* (×3), 381, 388. Those marked * are infrared-active. The lowest one's kinetic energy is 92% Cd, and the highest one's 100% S. With the field that a long polar wave brings, the polar vibrations reach 375 cm⁻¹ at most, so the highest frequency is still the 388 of one that isn't polar."], "on_the_method": {"caveats": ["In PBE+D3, whose gaps are usually too narrow, the least direct gap is only 0.76 eV, so the index and the figures that follow from it may be too large.", "D3's coefficients change steeply with this crystal's size, which may have given it a false cell, energy, modulus or magnetic order."]}}, "run_times": {"this_calculation": ["Our DFT code, PBE+D3 DFPT Γ-point phonons, permittivity and Born charges with their ground state (14 atoms, 6×6×6 k-mesh, 10×10×10 k-mesh for the field's response in a reduced basis, spin-polarised): 3.9 min on 16 vCPUs (AMD EPYC)."]}}